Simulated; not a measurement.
{"formula": "Ca6PtSb2", "space_group": "P-62m", "property": "Mössbauer parameters", "of": {"nucleus": "121Sb"}, "method": {"name": "r²SCAN+rVV10", "program": "dft", "known_error": "In our tests its isomer shifts missed 16 measured ones by 0.5 mm/s on average, and its quadrupole couplings missed 83 measured ones of various elements, three of them Sb's, by 10% in the median."}, "notes": ["The parameters are for atoms at rest. Velocities are for the γ ray of 37.13 keV. The coupling is eQVzz, for the ground level's tabulated quadrupole moment Q of −543 mb (Stone, IAEA, INDC(NDS)-0833, 2021).", "The hyperfine field rests on the calculated magnetic order, leaves out its orbital and dipolar parts, and isn't given as a value. At Sb in Pd₂MnSb it was 15% too large (Phys. Rev. C 13, OSTI 7362589).", "The isomer shift is against InSb, from the density at the nucleus by a straight line that is fitted to the measured shifts of 16 sites. In our tests that line put InSb itself at +0.47 mm/s, and not at zero. How well it ranks similar crystals hasn't been tested.", "Spin–orbit coupling is left out, which can move the gradients at and beside Pt and Sb. In our tests it moved some heavy elements' by next to nothing, and Bi's in Bi₂Se₃ by over half.", "The gradients are those of the magnetic state, whose order, uneven filling of the orbitals or slight distortion can give a site a gradient or an asymmetry that the structure's symmetry forbids."], "caution": "Some of these results are doubtful; see the notes after them.", "structure": {"cell": {"a": 8.226, "c": 4.483}, "sites": [["Ca", "3f", 0.4041, 0, 0], ["Ca", "3g", 0.7567, 0, 0.5], ["Pt", "1a", 0, 0, 0], ["Sb", "2d", "1/3", "2/3", 0.5]], "relaxed_in": "r²SCAN+rVV10", "starting_structure": "a calculated one from the Alexandria database"}, "values": {"sites": {"Sb": {"isomer_shift_mm_per_s": 1.47, "quadrupole_coupling_mm_per_s": 0.26, "Vzz_1e21_V_per_m2": -0.59, "asymmetry": 0, "Vzz_axis": "along c", "contact_hyperfine_field_T": null}}}, "ground_state": {"method": "r²SCAN+rVV10", "program": "dft", "energy_above_hull_meV_per_atom": 47, "magnetic_order": "ferromagnetic", "kind_of_order_is_decided_in_this_method": false}, "notes_on_the_results": {"notes": ["At Sb, a coarser mesh of k-points changes the quadrupole coupling by 0.02 mm/s.", "At Sb the calculation gives a contact hyperfine field of +0.6 T, counted as positive along the crystal's net spin moment.", "By Löwdin's projections, Sb's valence shell holds 1.58 s and 4.28 p electrons, of which the p orbital along the axis of Vzz holds 1.44 electrons, and the two across it 1.42 each on average. These counts move charge from anions to cations, so they compare only between sites with like neighbours, and to about 0.03 electron. In our tests an imbalance of under 0.2 electron followed the gradient poorly. In a few test crystals an s electron was worth about −19 mm/s of shift, and a p electron +1.", "The remaining notes are on the crystal's structure and ground state.", "The magnetic order is undecided, since a rougher run with opposed spins, which are slight within the atomic spheres, ended near or below parallel spins and wasn't followed up. DFT often gives a metal weak moments that the real one lacks, so this one's may not be real."]}, "run_times": {"this_property": ["r²SCAN+rVV10 single point with electric field gradients, 2 runs (9 atoms, spin-polarised): 59 s (896 k-points) and 95 s (1,800 k-points) on 16 vCPUs (AMD EPYC).", "r²SCAN+rVV10 single point (9 atoms, 396 k-points, spin-polarised): 46 s on 16 vCPUs (AMD EPYC).", "Together these used 53 vCPU-minutes."]}}